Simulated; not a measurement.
{"formula": "Nb2CS2", "space_group": "R-3m", "property": "band gap", "method": {"name": "HSE06, without phonons or spin–orbit coupling", "program": "dft", "known_error": "In our tests HSE06 closed several narrow gaps, of up to 0.3 eV, and an optical one of 0.75 eV. A zero can also be false where the real crystal has a lower symmetry."}, "notes": ["The calculation keeps the crystal's symmetry, so it could miss a gap that needs orbitals or charges to order, or atoms to pair."], "structure": {"cell": {"a": 3.283, "c": 25.682}, "sites": [["Nb", "6c", 0, 0, 0.3797], ["C", "3a", 0, 0, 0], ["S", "6c", 0, 0, 0.2241]], "relaxed_in": "r²SCAN+rVV10", "starting_structure": "a calculated one from the Materials Project"}, "values": {"band_gap_eV": 0.0}, "measured": ["Measured on Nb2CS2 (MXene): band gap 0 eV (a metal, no gap)."], "ground_state": {"method": "r²SCAN+rVV10", "program": "dft", "energy_above_hull_meV_per_atom": 36, "band_gap_eV": 0.0, "magnetic_order": "none"}, "run_times": {"this_property": ["HSE06 single point with band energies (5 atoms, 256 k-points, bands at 6 k-points): 64 s on 16 vCPUs (AMD EPYC).", "HSE06 single point (5 atoms, 256 k-points): 20 s on 16 vCPUs (AMD EPYC).", "Together these used 22 vCPU-minutes."]}}